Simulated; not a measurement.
{"formula": "Y2Mo4O15", "space_group": "P2_1/c", "property": "relaxed structure and ground state", "method": {"name": "r²SCAN+D4", "program": "dft", "in_general": "The crystal is relaxed with density functional theory in a plane-wave PAW code, using r²SCAN+D4, with spin. That is r²SCAN, a meta-GGA functional, with the D4 correction for dispersion forces. DFT starts from a learned potential's guess (PET-MAD or PET-OMat) where that lies near the starting structure, and from the starting structure too where the guess goes far. A few collinear magnetic orders are tried wherever a moment survives, and the relaxation keeps the starting symmetry unless such an order lowers it. All this is at 0 K, for perfectly ordered crystals, without zero-point energy, spin–orbit coupling or a Hubbard U. D4 adds an attraction between pairs of atoms, whose strength goes by their elements, their numbers of neighbours and their estimated charges, and a term for triples. For many elements the pairs' strength can change abruptly with the number of neighbours, which put steps of up to 40 meV per atom in the energies of their measured crystals as we scaled the cells. Such steps turned up with Be, Na, Mg, K, Ca, Cr, Mn, Fe, Co, Ni, Rb, Sr, Tc, Ru, Pd, In, Sn, Cs, Ba, Eu, Re, Os, Tl and Pb, though seldom with some of them. Smaller ones, of up to about 7 meV per atom, also turned up with some of the other elements, most often Mo and W."}, "values": {"volume_Å3_per_atom": 15.7, "density_g_per_cm3": 4.04, "formation_energy_eV_per_atom": -2.629, "band_gap_eV": 3.77, "least_direct_gap_eV": 3.82, "magnetic_order": "none"}, "structure": {"cell": {"a": 6.778, "b": 9.592, "c": 10.523, "beta": 105.48}, "sites": [["Y", "4e", 0.287, 0.0227, 0.7235], ["Mo", "4e", 0.1202, 0.0973, 0.1554], ["Mo", "4e", 0.4191, 0.7438, 0.989], ["O", "2a", 0, 0, 0], ["O", "4e", 0.0566, 0.0304, 0.2939], ["O", "4e", 0.109, 0.2215, 0.6444], ["O", "4e", 0.2535, 0.6345, 0.3838], ["O", "4e", 0.2799, 0.6543, 0.0824], ["O", "4e", 0.3791, 0.0589, 0.1804], ["O", "4e", 0.3778, 0.1685, 0.9003], ["O", "4e", 0.4811, 0.1258, 0.6047]], "relaxed_in": "r²SCAN+D4", "starting_structure": "a measured one from the Crystallography Open Database", "before_relaxation": {"space_group": "P2_1/c", "cell": {"a": 6.819, "b": 9.591, "c": 10.53, "beta": 105.59}, "sites": [["Y", "4e", 0.2874, 0.023, 0.7232], ["Mo", "4e", 0.1211, 0.0951, 0.1561], ["Mo", "4e", 0.4183, 0.7432, 0.9887], ["O", "2a", 0, 0, 0], ["O", "4e", 0.0547, 0.028, 0.2933], ["O", "4e", 0.1112, 0.2242, 0.6464], ["O", "4e", 0.2545, 0.6345, 0.3824], ["O", "4e", 0.2776, 0.6528, 0.0796], ["O", "4e", 0.3781, 0.0569, 0.1832], ["O", "4e", 0.3824, 0.1682, 0.8995], ["O", "4e", 0.4782, 0.127, 0.6028]]}}, "measured": ["Measured at an unlisted temperature: a = 6.819 Å, b = 9.591 Å, c = 10.530 Å and β = 105.59° (Laufer et al., New Journal of Chemistry, 2013; COD 7054112). The relaxed volume is 0.6% smaller. In the measured cell, the relaxed fractional coordinates put every atom within 0.04 Å of its measured place."], "notes_on_the_results": {"notes": ["Relaxed Y₂Mo₄O₁₅: space group P2_1/c, 42 atoms in the primitive cell, 15.70 Å³ per atom, 4.04 g/cm³", "Neighbours: Y has 7 O at 2.25 to 2.35 Å. Mo1 has 5 O (4 at 1.74 to 1.87 and 1 at 2.48 Å). Mo2 has 4 O (1 at 1.75, 2 at 1.76 and 1 at 1.79 Å) [MoO₄ tetrahedron]. O1 has 2 Mo at 1.87 Å (180° apart). O2, O3, O5, O6, O7 and O8 have 1 Mo at 1.74 to 1.76 Å and 1 Y at 2.25 to 2.35 Å. O4 has 2 Mo at 1.79 and 2.48 Å and 1 Y at 2.32 Å. The shortest Y–Mo distance is 3.53 Å and Mo–Mo 3.74 Å.", "Formation energy: −2.629 eV per atom, from hcp Y (space group P6_3/mmc, ferromagnetic in r²SCAN+D4, unlike the real metal; the moments lower it by about 40 meV per atom), bcc Mo (space group Im-3m) and O₂ molecules.", "Magnetism: no moments survive from a start with parallel spins.", "Band gap (r²SCAN+D4): 3.77 eV, indirect, from the zone-boundary point k = (0.5, 0, 0) to Γ. The least direct gap is 3.82 eV, at the zone-boundary point k = (0.5, 0, 0). Here k is in the reciprocal axes of the conventional cell."]}, "run_times": {"this_calculation": ["The learned potential PET-MAD, first guess at the structure, which DFT may not use (42 atoms): 17 s on 4 vCPUs (AMD EPYC).", "r²SCAN+D4 single point, 2 runs (42 atoms): 11 s (20 k-points, spin-polarised) and 20 s (60 k-points) on 16 vCPUs (AMD EPYC).", "r²SCAN+D4 relaxation (42 atoms, 20 k-points, 5 steps): 19 s on 16 vCPUs (Intel Xeon).", "r²SCAN+D4 single point with band energies, 2 runs (42 atoms, 20 k-points): 19 s (bands at 25 k-points) and 28 s (bands at 47 k-points) on 16 vCPUs.", "Together these used 27 vCPU-minutes."]}}